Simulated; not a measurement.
{"material": "perovskite NaTaO₃, as a (001) film at +1% biaxial strain", "wanted": "its permittivity, soft modes and gap, as a capacitor's dielectric", "series": ["perovskite ATaO₃, as a (001) film at +1% biaxial strain: A changes", "perovskite NaTaO₃, as a (001) film under biaxial strain: the strain changes"], "method": "Plane-wave PAW DFT in VASP 6.6.1 (a patched build, r10 and r13), at 0 K and without spin, in a neutral periodic cell, Na₄Ta₄O₁₂. It has a cutoff of 600 eV, mostly the GW potentials, a correction for Pulay stress, and 16 k-points, moved a quarter of a step off Γ. The learned potential PET-MAD searched for distortions from 34 shaken starts, in 2 orientations, and PBEsol relaxed its lowest 3 minima and went on from the lowest. Each functional relaxed the atoms and the lattice itself, and went on downhill wherever a vibration at Γ was unstable, alone or with a strain, whose stiffness was taken from the learned potential. So only distortions with this cell's period were tried. The film is a bulk cell with no surfaces, which can stretch and shear out of its plane. Its strain is counted from the stress-free cell's lattice in the same functional, made cubic at its own volume, and is positive in tension. Force constants are by central differences: along all 57 directions in PBEsol, and along the soft and polar ones (21 in r²SCAN+rVV10 and 20 in the LDA) in the others, with PBEsol's between the rest. Optical permittivities and Born charges are by perturbation theory, which VASP doesn't have for meta-GGAs. So each permittivity that is labelled r²SCAN+rVV10 has that functional's structure and forces, but PBEsol's optical part and Born charges on that structure. For fields of 1 MV/cm, the atoms are relaxed at fixed strain under the field's forces on their zero-field Born charges, with the symmetry that the field leaves. Gaps are on a finer mesh through Γ. A hybrid's is for the r²SCAN+rVV10 structure, as PBEsol's gap there plus the hybrid's change from it on a coarse mesh. The dielectric-dependent hybrid is PBE0 with its share of exact exchange set to 1 over PBEsol's mean optical permittivity there. In r²SCAN+rVV10 the force on an atom of Na has a numerical ripple as it crosses the real-space grid. That was measured by sliding the whole crystal rigidly, at one k-point, and taken off the force constants, though some of it remains in the structure and in the values in a field. ", "definitions": "Permittivities are relative and at fixed strain, for one domain with classical ions at 0 K, and have no part from moving walls, hopping defects or carriers. a, b and c are the conventional axes of the ideal perovskite structure, as this cell deforms them. Where it shears them, values along a, b and c are along the three perpendicular directions that lie nearest to them. A mean is a third of the trace. A numerical range is for every force constant being 0.1 eV/Å² stiffer or softer, and a permittivity is given as over a value where a direction that carries a dipole is too flat to resolve. The permittivity between two fields is the change in electric displacement over the change in field, each applied to the relaxed cell. An axis's soft mode is the lowest transverse vibration that gives at least a tenth of the ions' permittivity along it, or else the one that gives most. Where several give about a tenth, a slight change in the forces can change which that is. Even with no strain, a film's plane can split equal vibrations, and so their share. A negative frequency is an imaginary one. A polar distortion is one that allows a polarisation which the ions on their ideal sites wouldn't, and may be only a dopant's off-centring. Shifts are from the nearest ideal sites, less the anions' mean shift. Their polarisation has no part from the electrons, and includes that of the atoms that move around a dopant or vacancy, which isn't ferroelectricity. Space groups hold within 0.012 Å, and coordinations are Hoppe's effective ones. A cell's framework is the bonds of the cations on Ta's sites, up to 1.3 times each one's mean length. The cell counts as its phase while it keeps most of the ideal framework's bonds, gains few others, and keeps roughly its shape, so it may be tilted, distorted, or rebuilt around a dopant.", "known_errors": ["Against measurements, where the first method is judged by marks that were set beforehand. In these checks alone, a cell with any polar distortion counts as having a 1/ε of 0, since none of the measured crystals is ferroelectric.", "1/ε of titanates and KTaO₃ at room temperature, in r²SCAN+rVV10, PBEsol and the LDA: 5 values are off by a mean 46%, 61% and 32%, or with signs −43%, −61% and −12% (mark 20%). That misses. Scored again afterwards, with each polar cell's own permittivity: 5 values are off by a mean 36%, 42% and 32%, or with signs −33%, −41% and −12%.", "1/ε of rutile, titanates and BaZrO₃ under 50 K, in r²SCAN+rVV10, PBEsol and the LDA: 6 values are off by a mean 32%, 49% and 31%, or with signs −27%, −49% and −2.7% (mark 20%). That misses.", "1/ε between undoped oxides or their axes, in r²SCAN+rVV10, PBEsol and the LDA: 20 changes are off by 23%, 24% and 26% of their mean size (mark 50%); the sign is right in 20, 20 and 20 of 20 (mark 80%). That passes. Scored again afterwards, with each polar cell's own permittivity: 20 changes are off by 24%, 26% and 26% of their mean size; the sign is right in 20, 19 and 20 of 20.", "Whether a crystal, alloy or strained film is ferroelectric when cold, in r²SCAN+rVV10, PBEsol and the LDA: it's right in 17, 15 and 17 of 19 (mark 80%). That passes.", "Anatase's soft mode under strain, with no measurement on strained rutile, in r²SCAN+rVV10, PBEsol and the LDA: 3 changes are off by 113%, 121% and 62% of their mean size (mark 50%); the sign is right in 3, 3 and 3 of 3 (mark 100%). That misses.", "SrTiO₃'s permittivity between ±1 MV/cm at room temperature, from a fit that is probably extrapolated, and which of two directions in rutile a field lowers more, in r²SCAN+rVV10, PBEsol and the LDA: 1 value is off by 39%, 54% and 17%, or with signs 39%, 54% and 17% (mark 30%); the sign is right in 1, 1 and 1 of 1 (mark 100%). That misses.", "Undoped oxides' soft modes at room temperature, in r²SCAN+rVV10, PBEsol and the LDA: 11 values are off by a mean 17%, 27% and 15%, or with signs −14%, −27% and −9% (mark 15%). That misses.", "Lattice constants from rutile to RuO₂, IrO₂ and SnO₂, in r²SCAN+rVV10, PBEsol and the LDA: 6 changes are off by 10%, 17% and 16% of their mean size (mark 20%); the sign is right in 6, 6 and 6 of 6 (mark 100%). That passes.", "Undoped oxides' lattice constants at room temperature, in r²SCAN+rVV10, PBEsol and the LDA: 12 values are off by a mean 0.2%, 0.3% and 1.2%, or with signs −0.2%, −0.3% and −1.2% (mark 0.5%). That passes.", "Undoped oxides' optical permittivity, which for the first method is PBEsol's on its structure, in r²SCAN+rVV10, PBEsol and the LDA: 7 values are off by a mean 15%, 16% and 15%, or with signs 15%, 16% and 15% (mark 10%). That misses.", "Undoped oxides' gaps, mostly optical ones, in HSE06, the dielectric-dependent hybrid, r²SCAN+rVV10, PBEsol and the LDA: 18 values are off by a mean 8%, 6%, 29%, 42% and 40%, or with signs −2.6%, 3.0%, −29%, −42% and −40% (mark 10%); 11 changes are off by 38%, 20%, 38%, 48% and 43% of their mean size (mark 50%); the sign is right in 10, 11, 10, 9 and 10 of 11 (mark 80%). That passes.", "A ferroelectric cell's permittivity is that of one frozen domain. So a dopant or strain that makes it more polar can lower it here, and yet raise it at room temperature, by bringing the Curie point nearer. No such permittivity has a check against measurements.", "A finer k-mesh moved a soft mode's force constant by up to 0.1 eV/Å² in rutile, anatase and SrTiO₃, which is about 3% of a permittivity of 100, and 30% of one of 1,000. Equivalent axes can differ by as much. Four cases were repeated whole on finer meshes, which moved their gaps by under 1%.", "In the first 63 repeats in Quantum ESPRESSO, with other potentials, PBEsol's 1/ε differed by a median 3%. Soft crystals differed more: KTaO₃'s permittivity was about 330 here and 2,500 there, and BaO's 109 and 75.", "The learned potential slightly favours polar forms. Of the first 135 cells that were searched again from another seed, two ended lower, by 1 and 4 meV per formula unit. "], "doubts": ["Some of these results are doubtful; see the notes after them."], "optical_permittivity_along_a_b_c": {"LDA": [5.32, 5.33, 5.28]}, "normal to the film": {"static_permittivity's_numerical_range": {"r²SCAN+rVV10": [89.4, 99.8], "LDA": [83.7, 93.4]}}, "its_share_of_the_ions'_permittivity": {"r²SCAN+rVV10": [0.95, 0.88, 0.55], "LDA": [0.91, 0.87, 0.48]}, "gap_eV": {"r²SCAN+rVV10": 3.12, "LDA": 2.62, "HSE06": 4.1, "dielectric-dependent hybrid": 4.33}, "dielectric-dependent_hybrid's_share_of_exact_exchange": 0.189, "space_group": {"r²SCAN+rVV10": "P2_1/m", "PBEsol": "P2_1/m", "LDA": "P2_1/m"}, "a_b_c_A": {"r²SCAN+rVV10": [3.906, 3.906, 3.855], "LDA": [3.885, 3.885, 3.833]}, "angles_deg": {"r²SCAN+rVV10": [90.0, 90.6, 90.0], "LDA": [90.0, 90.7, 90.0]}, "volume_per_formula_unit_A3": {"r²SCAN+rVV10": 58.81, "LDA": 57.85}, "mean_polar_shift_of_Ta_along_a_b_c_A": {"r²SCAN+rVV10": [0.0, 0.0, 0.0], "LDA": [0.0, 0.0, 0.0]}, "mean_angle_at_the_anions_that_join_octahedra_deg": {"r²SCAN+rVV10": 157.1, "LDA": 156.6}, "as_a_film": {"normal_along_a_b_c": [0.01, 0.0, 1.0], "mean_stress_in_the_plane_GPa": {"r²SCAN+rVV10": 3.3, "LDA": 3.2}, "energy_over_the_stress-free_cell_meV_per_formula_unit": {"r²SCAN+rVV10": 12.2, "LDA": 11.0}}, "what_explains_them_in_r²SCAN+rVV10": {"by_element": {"Na": {"mean_bond_A": 2.56, "shortest_bond_A": 2.387, "coordination": 8.1, "largest_shift_A": 0.14}, "Ta": {"mean_bond_A": 1.984, "shortest_bond_A": 1.975, "coordination": 6.0, "largest_shift_A": 0.0}, "O": {"largest_shift_A": 0.43}}, "framework's_bonds": {"ideal": 24, "lost": 0, "new": 0}, "valence_edge": {"over_the_mean_potential_at_the_oxygen_cores_eV": 122.09, "elements'_shares": {"O": 0.99}}, "conduction_edge": {"over_the_mean_potential_at_the_oxygen_cores_eV": 125.21, "elements'_shares": {"Ta": 0.95, "O": 0.05}}}, "changes": {"from": "perovskite NaTaO₃, as a (001) film at 0% biaxial strain", "1000 over the static permittivity normal to the film": {"r²SCAN+rVV10": 2.1, "LDA": 2.1, "methods_agree_on_the_sign": "yes"}, "1000 over the mean static permittivity": {"r²SCAN+rVV10": -4.2, "LDA": -3.9, "methods_agree_on_the_sign": "yes"}, "the gap, in eV": {"r²SCAN+rVV10": -0.18, "LDA": -0.19, "HSE06": -0.19, "dielectric-dependent hybrid": -0.19, "methods_agree_on_the_sign": "yes"}}, "r²SCAN+rVV10_structure": {"cell_A": [[3.864, 0.0, 3.855], [-3.948, 0.0, 3.855], [0.0, -7.812, 0.0]], "fractional_positions": {"Na": "0.9966 0.9740 0.5000; 0.0034 0.0260 0.0000; 0.5024 0.4759 0.5000; 0.4976 0.5241 0.0000", "Ta": "0.0000 0.5000 0.7500; 0.0000 0.5000 0.2500; 0.5000 0.0000 0.7500; 0.5000 0.0000 0.2500", "O": "0.0644 0.5228 0.5000; 0.9356 0.4772 0.0000; 0.2906 0.2897 0.7789; 0.4334 0.0044 0.5000; 0.2906 0.2897 0.2211; 0.5666 0.9956 0.0000; 0.2096 0.7895 0.7883; 0.2096 0.7895 0.2117; 0.7904 0.2105 0.7117; 0.7094 0.7103 0.7211; 0.7904 0.2105 0.2883; 0.7094 0.7103 0.2789"}}, "notes_on_the_results": {"doubts": ["In PBEsol a vibration that carries a dipole is so soft that the static permittivity normal to the film is uncertain by more than 20%."]}, "run_times": ["a search with the learned potential PET-MAD, 2 runs (20 atoms): 94 to 101 s each on 16 vCPUs (AMD EPYC, Intel Xeon).", "PBEsol relaxation in VASP, 7 runs (20 atoms): 74 to 235 s each on 16 vCPUs (AMD EPYC, Intel Xeon).", "PBEsol forces on displaced atoms in VASP, 5 runs (20 atoms): 404 to 736 s each on 16 vCPUs (AMD EPYC, Intel Xeon).", "r²SCAN+rVV10 relaxation in VASP, 2 runs (20 atoms): 1,005 to 1,264 s each on 16 vCPUs (AMD EPYC).", "PBEsol permittivity and Born charges by perturbation theory in VASP, 3 runs (20 atoms): 365 to 524 s each on 16 vCPUs (AMD EPYC).", "r²SCAN+rVV10 forces on displaced atoms in VASP, 9 runs (20 atoms): 461 to 849 s each on 16 vCPUs (AMD EPYC, Intel Xeon).", "r²SCAN+rVV10 forces on a crystal that slides across the grid in VASP, 6 runs (20 atoms): 135 to 585 s each on 16 vCPUs (AMD EPYC, Intel Xeon).", "r²SCAN+rVV10 relaxation under constant forces in VASP, 2 runs (20 atoms): 549 to 1,326 s each on 16 vCPUs (AMD EPYC).", "r²SCAN+rVV10 levels on a fine mesh in VASP (20 atoms): 219 s on 16 vCPUs (AMD EPYC).", "PBEsol relaxation under constant forces in VASP (20 atoms): 254 s on 16 vCPUs (AMD EPYC).", "PBEsol levels on a fine mesh in VASP, 3 runs (20 atoms): 158 to 219 s each on 16 vCPUs (AMD EPYC).", "LDA relaxation in VASP, 2 runs (20 atoms): 160 to 324 s each on 16 vCPUs (AMD EPYC).", "LDA forces on displaced atoms in VASP, 3 runs (20 atoms): 180 to 929 s each on 16 vCPUs (AMD EPYC).", "LDA permittivity and Born charges by perturbation theory in VASP (20 atoms): 404 s on 16 vCPUs (AMD EPYC).", "LDA relaxation under constant forces in VASP (20 atoms): 211 s on 16 vCPUs (AMD EPYC).", "LDA levels on a fine mesh in VASP (20 atoms): 146 s on 16 vCPUs (AMD EPYC).", "HSE06 single point in VASP, 2 runs (20 atoms): 451 to 523 s each on 32 vCPUs (AMD EPYC).", "dielectric-dependent hybrid single point in VASP (20 atoms): 302 s on 32 vCPUs (AMD EPYC)."]}